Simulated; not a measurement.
{"formula": "C12H12N2O8S", "space_group": "P-1", "property": "relaxed structure and formation energy", "method": {"name": "r²SCAN+rVV10", "program": "dft", "known_error": "On molecular and organic crystals with hydrogen in our tests, none with a Hubbard U, it put 14 formation energies 0.1 eV per atom below their measured enthalpies, and made volumes 5% too small, on average. Its competing phases and elements may have used any of our builds. Put on one zero, their energies agreed within 0.13 meV per atom in nine of ten, but about one magnetic run in fifty ended in another state."}, "notes": ["The hull is built from a list of measured and predicted phases of these elements, in the same method. Most of those were relaxed by a learned potential and then loosely by DFT, which in a few left the potential's cell as it was.", "The formation energy leaves out zero-point energy, which matters with so much hydrogen, and in our tests those of compounds rich in N–H bonds lay 0.06 to 0.19 eV per atom below their measured enthalpies.", "The cohesive energy is relative to free atoms, and not to free molecules.", "An organic compound can lie far above the hull and still keep, since its bonds change only over high barriers.", "The groups are judged by their atoms' distances, and leave out bonds to metals.", "A label such as C1 counts that element's sites, in the structure's order.", "The formation energy is relative to graphite, H₂ molecules, O₂ molecules, N₂ molecules and orthorhombic S₈.", "Our list of phases has no other structure of this formula, so none was compared.", "In a crystal of molecules, the gap in r²SCAN+rVV10 was typically 35 to 45% narrower than by G₀W₀ in our tests."], "values": {"formation_energy_eV_per_atom": -0.518, "energy_above_hull_meV_per_atom": 184, "cohesive_energy_eV_per_atom": 4.98, "band_gap_eV": 2.95, "gap_is_direct": true, "least_direct_gap_eV": 2.95, "density_g_per_cm3": 1.76, "volume_Å3_per_atom": 9.26, "magnetic_order": "none", "covalent_groups_of_non_metals_per_formula_unit": {"C6H6NO2": 2, "SO4": 1}, "dimensions_of_bonding": 0, "is_polar": false, "nearest_neighbours_Å": {"H–O": 1.02, "H–N": 1.05, "C–H": 1.08, "C–O": 1.22, "C–C": 1.38, "O–S": 1.46}, "neighbours": {"C1, C7, C9 and C12": "1 H at 1.08 to 1.09 Å, 1 N at 1.34 Å and 1 C at 1.38 Å (N–C–C 120°)", "C2, C3, C5 and C6": "1 H at 1.08 Å and 2 C at 1.38 to 1.39 Å (C–C–C 119 to 120°)", "C4 and C10": "3 C at 1.38 to 1.49 Å", "C8 and C11": "2 O at 1.22 to 1.32 Å (125° apart) and 1 C at 1.49 Å", "H1, H2, H3, H4, H5, H7, H9 and H11": "1 C at 1.08 to 1.09 Å", "H6 and H8": "1 N at 1.05 to 1.06 Å, facing 1 O at 1.61 to 1.64 Å (N–H···O 170 to 172°)", "H10": "1 O at 1.02 Å, facing 1 O at 1.52 Å (O–H···O 178°)", "H12": "1 O at 1.03 Å, facing 1 O at 1.49 Å (O–H···O 171°)", "O1 and O2": "1 C at 1.22 Å", "O3, O6 and O7": "1 S at 1.46 to 1.51 Å", "O4 and O5": "1 H at 1.02 to 1.03 Å and 1 C at 1.32 Å", "O8": "1 H at 1.49 Å (bonded to another atom) and 1 S at 1.50 Å", "N1 and N2": "1 H at 1.05 to 1.06 Å and 2 C at 1.34 Å (C–N–C 123°)", "S": "4 O at 1.46 to 1.51 Å"}, "lowest_mixture_of_other_formulas": [{"formula": "NH4HCO3", "space_group": "Pccn", "share_of_atoms": 0.571, "formation_energy_eV_per_atom": -0.965, "structure_is_from": "the Materials Project"}, {"formula": "C", "share_of_atoms": 0.271}, {"formula": "H2O", "space_group": "R-3", "share_of_atoms": 0.086, "formation_energy_eV_per_atom": -1.067, "structure_is_from": "the Materials Project"}, {"formula": "CO2", "space_group": "Pa-3", "share_of_atoms": 0.043, "formation_energy_eV_per_atom": -1.384, "structure_is_from": "the Materials Project"}, {"formula": "S", "share_of_atoms": 0.029}], "energy_above_that_mixture_meV_per_atom": 184}, "structure": {"cell": {"a": 6.814, "b": 8.312, "c": 12.042, "alpha": 100.61, "beta": 94.32, "gamma": 103.01}, "sites": [["C", "2i", 0.0628, 0.2106, 0.0186], ["C", "2i", 0.0905, 0.4592, 0.1601], ["C", "2i", 0.0944, 0.0705, 0.3528], ["C", "2i", 0.1113, 0.5455, 0.874], ["C", "2i", 0.1157, 0.2427, 0.3871], ["C", "2i", 0.1776, 0.3349, 0.1065], ["C", "2i", 0.1878, 0.9882, 0.4225], ["C", "2i", 0.1988, 0.4054, 0.8207], ["C", "2i", 0.2217, 0.6766, 0.9595], ["C", "2i", 0.2343, 0.3311, 0.4885], ["C", "2i", 0.2608, 0.5169, 0.5235], ["C", "2i", 0.3258, 0.243, 0.555], ["H", "2i", 0.0011, 0, 0.275], ["H", "2i", 0.039, 0.31, 0.3361], ["H", "2i", 0.1243, 0.1151, 0.9689], ["H", "2i", 0.1757, 0.5616, 0.2278], ["H", "2i", 0.1749, 0.8534, 0.4039], ["H", "2i", 0.2245, 0.8948, 0.0721], ["H", "2i", 0.3325, 0.3332, 0.1312], ["H", "2i", 0.3541, 0.0092, 0.5772], ["H", "2i", 0.3798, 0.6914, 0.9889], ["H", "2i", 0.3711, 0.7077, 0.6466], ["H", "2i", 0.42, 0.3001, 0.6347], ["H", "2i", 0.4363, 0.3143, 0.8281], ["O", "2i", 0.0993, 0.2901, 0.7465], ["O", "2i", 0.2074, 0.6, 0.4587], ["O", "2i", 0.2693, 0.9875, 0.8455], ["O", "2i", 0.3494, 0.5792, 0.6287], ["O", "2i", 0.3861, 0.4181, 0.8642], ["O", "2i", 0.3885, 0.0555, 0.1474], ["O", "2i", 0.4077, 0.8992, 0.6706], ["O", "2i", 0.4602, 0.8186, 0.2191], ["N", "2i", 0.1317, 0.792, 0.0111], ["N", "2i", 0.2982, 0.076, 0.521], ["S", "2i", 0.4543, 0.0029, 0.7905]], "relaxed_in": "r²SCAN+rVV10", "before_relaxation": {"source": "a measured one from the Crystallography Open Database", "space_group": "P-1", "cell": {"a": 6.966, "b": 8.331, "c": 12.51, "alpha": 101.25, "beta": 95.75, "gamma": 102.69}, "sites": [["C", "2i", 0.057, 0.209, 0.0133], ["C", "2i", 0.0926, 0.4544, 0.1537], ["C", "2i", 0.1003, 0.0722, 0.3555], ["C", "2i", 0.1081, 0.5512, 0.8762], ["C", "2i", 0.123, 0.2436, 0.3881], ["C", "2i", 0.1728, 0.3296, 0.0966], ["C", "2i", 0.1875, 0.9892, 0.4234], ["C", "2i", 0.1902, 0.4115, 0.8203], ["C", "2i", 0.2216, 0.682, 0.9584], ["C", "2i", 0.2335, 0.3317, 0.4876], ["C", "2i", 0.2607, 0.5192, 0.5222], ["C", "2i", 0.3203, 0.2444, 0.5536], ["H", "2i", 0.0263, 0.013, 0.2877], ["H", "2i", 0.0632, 0.3001, 0.3425], ["H", "2i", 0.1117, 0.1288, 0.973], ["H", "2i", 0.1712, 0.5397, 0.2106], ["H", "2i", 0.1734, 0.8733, 0.4025], ["H", "2i", 0.2086, 0.8762, 0.0649], ["H", "2i", 0.3052, 0.3298, 0.116], ["H", "2i", 0.3462, 0.0254, 0.5634], ["H", "2i", 0.3568, 0.6907, 0.9765], ["H", "2i", 0.3638, 0.6846, 0.6387], ["H", "2i", 0.3974, 0.3016, 0.6209], ["H", "2i", 0.4085, 0.3378, 0.837], ["O", "2i", 0.0922, 0.2982, 0.7487], ["O", "2i", 0.2098, 0.6008, 0.46], ["O", "2i", 0.2687, 0.9852, 0.84], ["O", "2i", 0.3479, 0.5818, 0.6244], ["O", "2i", 0.3761, 0.425, 0.8616], ["O", "2i", 0.3952, 0.0493, 0.1514], ["O", "2i", 0.401, 0.9057, 0.6744], ["O", "2i", 0.4777, 0.8174, 0.2157], ["N", "2i", 0.137, 0.7967, 0.0124], ["N", "2i", 0.2934, 0.0781, 0.5206], ["S", "2i", 0.4467, 0.0056, 0.7892]]}}, "measured": ["Measured at an unlisted temperature: a = 6.966 Å, b = 8.331 Å, c = 12.510 Å, α = 101.25°, β = 95.75° and γ = 102.69° (Acta Crystallographica E, 2005; COD 2206556). The relaxed volume is 5.6% smaller. In the measured cell, the relaxed fractional coordinates put every atom but H within 0.14 Å of its measured place, and every H within 0.32 Å. A measured place of H is often rough, above all where it was found with X-rays, which hardly see H and put it too near the atom that it is bonded to."], "notes_on_the_results": {"notes": ["DFT reaches this structure both by itself and after a learned potential has taken the relaxation's first steps. No distortion of lower symmetry was looked for, except any that an order of spins or orbitals brings, so the crystal may be unstable against one.", "Its volume ends 6% smaller than in the measured structure from which it began. The calculation leaves out thermal and zero-point expansion.", "The strongest bonds, judged by their lengths, form separate C₆H₆O₂N and SO₄ groups, and the shortest contact between those is H–O at 1.49 Å. Between atoms other than H it is O–O at 2.52 Å.", "No moments survive from a start with parallel spins.", "The band gap is direct, at the zone-boundary point k = (0.5, 0, 0). The valence bands are as high at the zone-boundary point k = (0.5, −0.5, 0), to within 0.01 eV. Here k is in the reciprocal axes of the conventional cell."]}, "run_times": {"relaxation_and_ground_state": ["The learned potential PET-MAD, first guess at the structure, which DFT may not use (70 atoms): 53 s on 4 vCPUs (AMD EPYC).", "r²SCAN+rVV10 single point, 2 runs (70 atoms, 18 k-points, spin-polarised): 13 to 14 s each on 16 vCPUs (AMD EPYC).", "r²SCAN+rVV10 relaxation, 4 runs (70 atoms): from 10 s (12 k-points, 5 steps) to 35 s (18 k-points, 13 steps) on 16 vCPUs (AMD EPYC), summing to 92 s.", "r²SCAN+rVV10 single point with band energies, 2 runs (70 atoms, 18 k-points): 20 s (bands at 46 k-points) and 29 s (bands at 94 k-points) on 16 vCPUs (AMD EPYC).", "Together these used 48 vCPU-minutes."]}}